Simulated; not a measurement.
{"series": "Ions by the loss of X from GeClX3, in the gas", "what_changes": "the ligand X", "about": "These values are gathered from the members' own records, and the series may have further members that aren't given here. A pair of members is compared in the methods that have both. The methods disagree on it if two put it in opposite orders, each by more than any stated margin, and it's otherwise too close to tell if one is within that margin. Signs are counted likewise. A percentage is null where the mean size is within the margin. Agreement between methods doesn't show that they're right.", "quantities": [{"quantity": "the threshold at 0 K of dissociative attachment, with the electron on what is lost, in eV", "methods_and_checks": ["A threshold is the least energy that an electron has to bring for the parts at rest, with no barrier or resonance calculated, and a negative one means that the step gives out energy. Single points in PySCF, in a triple-zeta basis with diffuse functions (quadruple zeta for CCSD(T)), on ωB97X-D3(BJ) structures, with a shared spin–orbit shift and, unless the value is vertical, zero-point energy. A member may never have been made. Each ion has the lowest form that any start reached. Other isomers weren't searched for, and may lie lower. Thresholds of attachment aren't checked against measurements."], "members": [{"member": "e⁻ + GeH3Cl → GeH2Cl + H⁻ (X = H)", "ωB97M-V": 2.72, "PBE0-D3(BJ)": 2.79, "r²SCAN-D4": 2.7, "B2GP-PLYP-D3(BJ)": 2.94, "CCSD(T)": 2.84}, {"member": "e⁻ + GeMe3Cl → GeMe2Cl + CH3⁻ (X = Me)", "ωB97M-V": 3.35, "PBE0-D3(BJ)": 3.39, "r²SCAN-D4": 3.26, "B2GP-PLYP-D3(BJ)": 3.42, "CCSD(T)": 3.42}, {"member": "e⁻ + GeEt3Cl → GeEt2Cl + C2H5⁻ (X = Et)", "ωB97M-V": 3.49, "PBE0-D3(BJ)": 3.51, "r²SCAN-D4": 3.37, "B2GP-PLYP-D3(BJ)": 3.57}, {"member": "e⁻ + GeF3Cl → GeF2Cl + F⁻ (X = F)", "ωB97M-V": 1.83, "PBE0-D3(BJ)": 1.82, "r²SCAN-D4": 1.83, "B2GP-PLYP-D3(BJ)": 1.87, "CCSD(T)": 2.03}, {"member": "e⁻ + GeClBr3 → GeClBr2 + Br⁻ (X = Br)", "ωB97M-V": -0.22, "PBE0-D3(BJ)": -0.2, "r²SCAN-D4": -0.3, "B2GP-PLYP-D3(BJ)": -0.13, "CCSD(T)": -0.13}, {"member": "e⁻ + GeClI3 → GeClI2 + I⁻ (X = I)", "ωB97M-V": -0.67, "PBE0-D3(BJ)": -0.62, "r²SCAN-D4": -0.76, "B2GP-PLYP-D3(BJ)": -0.52, "CCSD(T)": -0.6}, {"member": "e⁻ + GeCl(NH2)3 → GeCl(NH2)2 + NH2⁻ (X = NH2, amido)", "ωB97M-V": 3.02, "PBE0-D3(BJ)": 3.02, "r²SCAN-D4": 2.88, "B2GP-PLYP-D3(BJ)": 3.04, "CCSD(T)": 3.06}, {"member": "e⁻ + GeCl(OH)3 → GeCl(OH)2 + OH⁻ (X = OH, hydroxo)", "ωB97M-V": 2.59, "PBE0-D3(BJ)": 2.59, "r²SCAN-D4": 2.51, "B2GP-PLYP-D3(BJ)": 2.61, "CCSD(T)": 2.7}], "agreement": {"margin": 0.05, "all methods": {"on_each_member's_sign": {"agree": 8, "disagree": 0}, "on_each_pair's_order": {"agree": 28, "disagree": 0}}, "PBE0-D3(BJ) against ωB97M-V": {"on_each_member's_sign": {"agree": 8, "disagree": 0}, "on_each_pair's_order": {"agree": 28, "disagree": 0}, "mean_difference": 0.0237, "mean_absolute_difference_as_percent_of_the_mean_size": 1.2, "mean_absolute_difference_in_changes_between_members_as_percent_of_their_mean_size": 1.8}, "r²SCAN-D4 against ωB97M-V": {"on_each_member's_sign": {"agree": 8, "disagree": 0}, "on_each_pair's_order": {"agree": 28, "disagree": 0}, "mean_difference": -0.0775, "mean_absolute_difference_as_percent_of_the_mean_size": 3.5, "mean_absolute_difference_in_changes_between_members_as_percent_of_their_mean_size": 3.0}, "B2GP-PLYP-D3(BJ) against ωB97M-V": {"on_each_member's_sign": {"agree": 8, "disagree": 0}, "on_each_pair's_order": {"agree": 28, "disagree": 0}, "mean_difference": 0.0862, "mean_absolute_difference_as_percent_of_the_mean_size": 3.9, "mean_absolute_difference_in_changes_between_members_as_percent_of_their_mean_size": 4.4}, "CCSD(T) against ωB97M-V": {"on_each_member's_sign": {"agree": 7, "disagree": 0}, "on_each_pair's_order": {"agree": 21, "disagree": 0}, "mean_difference": 0.1, "mean_absolute_difference_as_percent_of_the_mean_size": 4.9, "mean_absolute_difference_in_changes_between_members_as_percent_of_their_mean_size": 3.2}}}, {"quantity": "the threshold at 0 K of dissociative ionisation, in eV", "methods_and_checks": ["A threshold is the least energy that an electron has to bring for the parts at rest, with no barrier or resonance calculated, and a negative one means that the step gives out energy. Single points in PySCF, in a triple-zeta basis with diffuse functions (quadruple zeta for CCSD(T)), on ωB97X-D3(BJ) structures, with a shared spin–orbit shift and, unless the value is vertical, zero-point energy. A member may never have been made. Each ion has the lowest form that any start reached. Other isomers weren't searched for, and may lie lower. The check that follows covers only the members that are marked as within it. On 16 measured thresholds of dissociative ionisation (of halomethanes, three hydrides and three carbonyls), ωB97M-V is off by a mean of 0.25 eV (2.1%), which passes the limit of 3% that was set beforehand, as do its trends."], "members": [{"member": "e⁻ + GeH3Cl → GeH2Cl⁺ + H + 2 e⁻ (X = H)", "ωB97M-V": 11.42, "PBE0-D3(BJ)": 11.39, "r²SCAN-D4": 11.49, "B2GP-PLYP-D3(BJ)": 11.39, "CCSD(T)": 11.53}, {"member": "e⁻ + GeMe3Cl → GeMe2Cl⁺ + CH3 + 2 e⁻ (X = Me)", "ωB97M-V": 10.3, "PBE0-D3(BJ)": 10.23, "r²SCAN-D4": 10.13, "B2GP-PLYP-D3(BJ)": 10.26, "CCSD(T)": 10.41}, {"member": "e⁻ + GeF3Cl → GeF2Cl⁺ + F + 2 e⁻ (X = F)", "ωB97M-V": 14.58, "PBE0-D3(BJ)": 14.49, "r²SCAN-D4": 14.63, "B2GP-PLYP-D3(BJ)": 14.61, "CCSD(T)": 14.71}, {"member": "e⁻ + GeClBr3 → GeClBr2⁺ + Br + 2 e⁻ (X = Br)", "ωB97M-V": 11.25, "PBE0-D3(BJ)": 11.32, "r²SCAN-D4": 11.35, "B2GP-PLYP-D3(BJ)": 11.29, "CCSD(T)": 11.3}, {"member": "e⁻ + GeClI3 → GeClI2⁺ + I + 2 e⁻ (X = I)", "ωB97M-V": 10.14, "PBE0-D3(BJ)": 10.23, "r²SCAN-D4": 10.17, "B2GP-PLYP-D3(BJ)": 10.18, "CCSD(T)": 10.12}, {"member": "e⁻ + GeCl(NH2)3 → GeCl(NH2)2⁺ + NH2 + 2 e⁻ (X = NH2, amido)", "ωB97M-V": 10.51, "PBE0-D3(BJ)": 10.43, "r²SCAN-D4": 10.38, "B2GP-PLYP-D3(BJ)": 10.48, "CCSD(T)": 10.57}, {"member": "e⁻ + GeCl(OH)3 → GeCl(OH)2⁺ + OH + 2 e⁻ (X = OH, hydroxo)", "ωB97M-V": 12.28, "PBE0-D3(BJ)": 12.19, "r²SCAN-D4": 12.23, "B2GP-PLYP-D3(BJ)": 12.29, "CCSD(T)": 12.4}], "agreement": {"margin": 0.05, "all methods": {"on_each_member's_sign": {"agree": 7, "disagree": 0}, "on_each_pair's_order": {"agree": 20, "disagree": 0, "too_close_to_tell": 1}}, "PBE0-D3(BJ) against ωB97M-V": {"on_each_member's_sign": {"agree": 7, "disagree": 0}, "on_each_pair's_order": {"agree": 20, "disagree": 0, "too_close_to_tell": 1}, "mean_difference": -0.0286, "mean_absolute_difference_as_percent_of_the_mean_size": 0.6, "mean_absolute_difference_in_changes_between_members_as_percent_of_their_mean_size": 5.0}, "r²SCAN-D4 against ωB97M-V": {"on_each_member's_sign": {"agree": 7, "disagree": 0}, "on_each_pair's_order": {"agree": 20, "disagree": 0, "too_close_to_tell": 1}, "mean_difference": -0.0143, "mean_absolute_difference_as_percent_of_the_mean_size": 0.7, "mean_absolute_difference_in_changes_between_members_as_percent_of_their_mean_size": 7.2}, "B2GP-PLYP-D3(BJ) against ωB97M-V": {"on_each_member's_sign": {"agree": 7, "disagree": 0}, "on_each_pair's_order": {"agree": 21, "disagree": 0}, "mean_difference": 0.00286, "mean_absolute_difference_as_percent_of_the_mean_size": 0.3, "mean_absolute_difference_in_changes_between_members_as_percent_of_their_mean_size": 2.4}, "CCSD(T) against ωB97M-V": {"on_each_member's_sign": {"agree": 7, "disagree": 0}, "on_each_pair's_order": {"agree": 21, "disagree": 0}, "mean_difference": 0.08, "mean_absolute_difference_as_percent_of_the_mean_size": 0.7, "mean_absolute_difference_in_changes_between_members_as_percent_of_their_mean_size": 3.5}}}, {"quantity": "the threshold at 0 K of dissociative attachment, with the electron on what remains, in eV", "methods_and_checks": ["A threshold is the least energy that an electron has to bring for the parts at rest, with no barrier or resonance calculated, and a negative one means that the step gives out energy. Single points in PySCF, in a triple-zeta basis with diffuse functions (quadruple zeta for CCSD(T)), on ωB97X-D3(BJ) structures, with a shared spin–orbit shift and, unless the value is vertical, zero-point energy. A member may never have been made. Each ion has the lowest form that any start reached. Other isomers weren't searched for, and may lie lower. Thresholds of attachment aren't checked against measurements."], "members": [{"member": "e⁻ + GeH3Cl → GeH2Cl⁻ + H (X = H)", "ωB97M-V": 1.14, "PBE0-D3(BJ)": 1.14, "r²SCAN-D4": 1.15, "B2GP-PLYP-D3(BJ)": 1.21, "CCSD(T)": 1.24}, {"member": "e⁻ + GeMe3Cl → GeMe2Cl⁻ + CH3 (X = Me)", "ωB97M-V": 1.36, "PBE0-D3(BJ)": 1.41, "r²SCAN-D4": 1.22, "B2GP-PLYP-D3(BJ)": 1.4, "CCSD(T)": 1.41}, {"member": "e⁻ + GeF3Cl → GeF2Cl⁻ + F (X = F)", "ωB97M-V": 1.32, "PBE0-D3(BJ)": 1.34, "r²SCAN-D4": 1.46, "B2GP-PLYP-D3(BJ)": 1.45, "CCSD(T)": 1.56}, {"member": "e⁻ + GeClBr3 → GeClBr2⁻ + Br (X = Br)", "ωB97M-V": -0.86, "PBE0-D3(BJ)": -0.68, "r²SCAN-D4": -0.68, "B2GP-PLYP-D3(BJ)": -0.69, "CCSD(T)": -0.73}, {"member": "e⁻ + GeClI3 → GeClI2⁻ + I (X = I)", "ωB97M-V": -1.57, "PBE0-D3(BJ)": -1.35, "r²SCAN-D4": -1.42, "B2GP-PLYP-D3(BJ)": -1.33, "CCSD(T)": -1.45}, {"member": "e⁻ + GeCl(NH2)3 → GeCl(NH2)2⁻ + NH2 (X = NH2, amido)", "ωB97M-V": 1.2, "PBE0-D3(BJ)": 1.25, "r²SCAN-D4": 1.11, "B2GP-PLYP-D3(BJ)": 1.29, "CCSD(T)": 1.31}, {"member": "e⁻ + GeCl(OH)3 → GeCl(OH)2⁻ + OH (X = OH, hydroxo)", "ωB97M-V": 1.17, "PBE0-D3(BJ)": 1.22, "r²SCAN-D4": 1.21, "B2GP-PLYP-D3(BJ)": 1.31, "CCSD(T)": 1.39}], "agreement": {"margin": 0.05, "all methods": {"on_each_member's_sign": {"agree": 7, "disagree": 0}, "on_each_pair's_order": {"agree": 16, "disagree": 1, "too_close_to_tell": 4}}, "PBE0-D3(BJ) against ωB97M-V": {"on_each_member's_sign": {"agree": 7, "disagree": 0}, "on_each_pair's_order": {"agree": 18, "disagree": 0, "too_close_to_tell": 3}, "mean_difference": 0.0814, "mean_absolute_difference_as_percent_of_the_mean_size": 6.6, "mean_absolute_difference_in_changes_between_members_as_percent_of_their_mean_size": 7.4}, "r²SCAN-D4 against ωB97M-V": {"on_each_member's_sign": {"agree": 7, "disagree": 0}, "on_each_pair's_order": {"agree": 16, "disagree": 0, "too_close_to_tell": 5}, "mean_difference": 0.0414, "mean_absolute_difference_as_percent_of_the_mean_size": 8.7, "mean_absolute_difference_in_changes_between_members_as_percent_of_their_mean_size": 11.9}, "B2GP-PLYP-D3(BJ) against ωB97M-V": {"on_each_member's_sign": {"agree": 7, "disagree": 0}, "on_each_pair's_order": {"agree": 18, "disagree": 0, "too_close_to_tell": 3}, "mean_difference": 0.126, "mean_absolute_difference_as_percent_of_the_mean_size": 10.2, "mean_absolute_difference_in_changes_between_members_as_percent_of_their_mean_size": 6.4}, "CCSD(T) against ωB97M-V": {"on_each_member's_sign": {"agree": 7, "disagree": 0}, "on_each_pair's_order": {"agree": 17, "disagree": 0, "too_close_to_tell": 4}, "mean_difference": 0.139, "mean_absolute_difference_as_percent_of_the_mean_size": 11.3, "mean_absolute_difference_in_changes_between_members_as_percent_of_their_mean_size": 6.3}}}]}